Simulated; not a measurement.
{"formula": "Eu2Au3In4", "space_group": "P-62m", "property": "magnetic ground state among collinear orders", "method": {"name": "r²SCAN", "program": "dft", "known_error": "On compounds whose moments are Eu's in our tests, it told rightly whether a magnet has a net moment or is an antiferromagnet in 40 of 65, gave a net moment to 25 of the 51 antiferromagnets, and gave moments to all 6 that have no magnetic order. Its competing phases and elements may have used any of our builds. Put on one zero, their energies agreed within 0.13 meV per atom in nine of ten, but about one magnetic run in fifty ended in another state."}, "notes": ["The moments are spins alone, and a site's is that within a sphere whose radius is about 0.4 of its atom's shortest bond.", "A label such as Eu1 counts that element's sites, in the structure's order.", "The values with spin–orbit coupling rest on a further run, with no atom moved and the spins started along c. All the others leave it out.", "r²SCAN puts Eu's filled 4f levels too high, which narrows the gap of a compound of divalent Eu or closes it, and its volume can be 5% too small.", "r²SCAN can choose the wrong magnetic order in a metal."], "caution": "Some of these results are doubtful; see the notes after them.", "structure": {"cell": {"a": 14.924, "c": 4.564}, "sites": [["Eu", "2c", "1/3", "2/3", 0], ["Eu", "3f", 0.4528, 0, 0], ["Eu", "3g", 0.8221, 0, 0.5], ["Au", "3f", 0.1796, 0, 0], ["Au", "3f", 0.6583, 0, 0], ["Au", "6k", 0.1709, 0.493, 0.5], ["In", "1a", 0, 0, 0], ["In", "3g", 0.2813, 0, 0.5], ["In", "6j", 0.1822, 0.3826, 0], ["In", "6k", 0.1233, 0.651, 0.5]], "relaxed_in": "r²SCAN", "starting_structure": "a measured one from the Crystallography Open Database"}, "values": {"magnetic_order": "antiferromagnetic", "kind_of_order_is_decided_in_this_method": false, "net_moment_μB_per_formula_unit": 0.0, "site_moments_μB": {"Eu1": [6.89, -6.89], "Eu2": [6.79, -6.79], "Eu3": [6.88, -6.88]}, "with_spin_orbit": {"sizes_of_spin_moments_μB": {"Eu": {"from": 6.74, "to": 6.84}}}, "without_it_on_the_same_k_points": {"sizes_of_spin_moments_μB": {"Eu": {"from": 6.79, "to": 6.89}}}, "list_of_orders": [{"order": "the ground state's order (spins opposed in all of the Eu1–Eu2 pairs at 4.37 Å, all of the Eu1–Eu1 pairs at 4.56 Å, all of the Eu3–Eu3 pairs at 4.56 Å and 2/3 at 4.60 Å)", "energy_meV_per_magnetic_atom": -3.2}, {"order": "spins opposed in all of the Eu1–Eu2 pairs at 4.37 Å, all of the Eu1–Eu1 pairs at 4.56 Å, all of the Eu3–Eu3 pairs at 4.56 Å and none at 4.60 Å", "energy_meV_per_magnetic_atom": -1.8}, {"order": "spins opposed in all of the Eu1–Eu2 pairs at 4.37 Å, none of the Eu1–Eu1 pairs at 4.56 Å, none of the Eu3–Eu3 pairs at 4.56 Å and none at 4.60 Å", "energy_meV_per_magnetic_atom": -0.8}, {"order": "parallel spins", "energy_meV_per_magnetic_atom": 0}]}, "ground_state": {"method": "r²SCAN", "program": "dft", "energy_above_hull_meV_per_atom": 0}, "notes_on_the_results": {"notes": ["By their coarse meshes of k-points, the list's energies can be several meV off.", "The magnetic order is undecided, since the lowest states are too close to rank with confidence. One of them has a net moment of 3.5 μB per formula unit, and the values are for another. Spins are opposed in all of the Eu1–Eu2 pairs at 4.37 Å and in all of the Eu1–Eu1 pairs at 4.56 Å.", "This is the lowest state found from 34 collinear starts. The list's distances and energies, per Eu, are from rougher runs with fewer k-points, on the structure relaxed from parallel spins. With the full k-points, and relaxed only where that promised a gain, this state lies 4.0 meV per Eu below parallel spins. Relaxing this order promised next to no gain, so its structure is the one to which the parallel start relaxed. The list leaves out further states, from −0.6 up.", "Spin–orbit coupling takes the ground state's density of states at the Fermi level from 0.56 to 0.74 per eV per atom. So large a change may come from a sharp peak, and is then unreliable."]}}